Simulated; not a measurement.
{"formula": "Rb4PbU3S12", "space_group": "Im-3m", "property": "electric field gradients and quadrupole couplings", "method": {"name": "r²SCAN+rVV10", "program": "dft", "known_error": "In our tests on 74 crystals, 83 quadrupole couplings of various elements lay typically 10% from the measured ones, and within 25% four times in five, though small ones can be far off."}, "notes": ["The gradients are for atoms at rest. Vzz is the tensor's principal value of largest size. A coupling is the size of eQVzz/h, for the isotope's tabulated quadrupole moment Q (Stone, IAEA, INDC(NDS)-0833, 2021). A site's number counts its element's sites in the structure's order.", "Spin–orbit coupling is left out, which can move the gradients at and beside Pb and U. In our tests it moved some heavy elements' by next to nothing, and Bi's in Bi₂Se₃ by over half.", "The remaining notes are on the crystal's structure and ground state.", "The ground state's two gaps alone don't show whether spin–orbit coupling has inverted the bands.", "Without spin–orbit coupling, the gap in r²SCAN+rVV10 of a compound of Pb, Bi or Po can be far wider than the real one, as it is in PbTe and Bi₂Te₃.", "With spin–orbit coupling a gap in r²SCAN+rVV10 is usually too narrow, unless the bands are inverted, so it needn't be nearer the real one than the gap without."], "structure": {"cell": {"a": 10.413}, "sites": [["Rb", "8c", 0.25, 0.25, 0.25], ["Pb", "2a", 0, 0, 0], ["U", "6b", 0, 0.5, 0.5], ["S", "12d", 0.25, 0, 0.5], ["S", "12e", 0.2671, 0, 0]], "relaxed_in": "r²SCAN+rVV10", "starting_structure": "a calculated one from the Alexandria database"}, "values": {"sites": {"Rb": {"Vzz_1e21_V_per_m2": 0.88, "asymmetry": 0.0, "Vzz_axis": "along ⟨111⟩", "isotope": "87Rb", "quadrupole_coupling_size_MHz": 2.83, "highest_NQR_line_MHz": 1.42}, "Pb": {"Vzz_1e21_V_per_m2": 0.0}, "U": {"Vzz_1e21_V_per_m2": null}, "S1": {"Vzz_1e21_V_per_m2": 0.37, "asymmetry": 0.0, "isotope": "33S", "quadrupole_coupling_size_MHz": 0.613, "highest_NQR_line_MHz": 0.307}, "S2": {"Vzz_1e21_V_per_m2": 2.65, "asymmetry": 0.0, "isotope": "33S", "quadrupole_coupling_size_MHz": 4.45, "highest_NQR_line_MHz": 2.23}}}, "ground_state": {"method": "r²SCAN+rVV10", "program": "dft", "energy_above_hull_meV_per_atom": 68, "magnetic_order": "none"}, "notes_on_the_results": {"notes": ["In 10²¹ V/m², Vzz comes out as −6.76 (asymmetry 0.00) at U. That isn't given as a value, since the f shell may be partly filled, and this calculation can't be relied on for which of its orbitals are filled.", "Among the atoms of Rb, Vzz lies along 4 different directions."]}, "run_times": {"this_property": ["r²SCAN+rVV10 single point with electric field gradients (20 atoms, 4×4×4 k-mesh): 93 s on 4 vCPUs (Intel Xeon)."]}}